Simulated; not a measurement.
{"formula": "MgZr2Zn", "space_group": "Cm", "property": "electric field gradients and quadrupole couplings", "method": {"name": "r²SCAN", "program": "dft", "known_error": "In our tests on 74 crystals, 83 quadrupole couplings of various elements lay typically 10% from the measured ones, and within 25% four times in five, though small ones can be far off."}, "notes": ["The gradients are for atoms at rest. Vzz is the tensor's principal value of largest size. A coupling is the size of eQVzz/h, for the isotope's tabulated quadrupole moment Q (Stone, IAEA, INDC(NDS)-0833, 2021). A site's number counts its element's sites in the structure's order."], "caution": "Some of these results are doubtful; see the notes after them.", "values": {"sites": {"Mg": {"Vzz_1e21_V_per_m2": -1.19, "asymmetry": 0.11, "isotope": "25Mg", "quadrupole_coupling_size_MHz": 5.71, "highest_NQR_line_MHz": 1.71}, "Zr1": {"Vzz_1e21_V_per_m2": 2.73, "asymmetry": 0.04, "isotope": "91Zr", "quadrupole_coupling_size_MHz": 11.6, "highest_NQR_line_MHz": 3.49}, "Zr2": {"Vzz_1e21_V_per_m2": 3.88, "asymmetry": 0.61, "isotope": "91Zr", "quadrupole_coupling_size_MHz": 16.5, "highest_NQR_line_MHz": 4.65}, "Zn": {"Vzz_1e21_V_per_m2": -4.1, "asymmetry": 0.14, "Vzz_axis": "at 81° to its shortest bond (to Mg)", "isotope": "67Zn", "quadrupole_coupling_size_MHz": 12.1, "highest_NQR_line_MHz": 3.61}}}, "structure": {"cell": {"a": 10.779, "b": 3.205, "c": 5.116, "beta": 113.93}, "sites": [["Mg", "2a", 0, 0, 0], ["Zr", "2a", 0.2217, 0, 0.6692], ["Zr", "2a", 0.4585, 0, 0.4661], ["Zn", "2a", 0.7201, 0, 0.1567]], "relaxed_in": "r²SCAN", "starting_structure": "a calculated one from the Alexandria database"}, "ground_state": {"method": "r²SCAN", "program": "dft", "energy_above_hull_meV_per_atom": 96, "magnetic_order": "none"}, "notes_on_the_results": {"notes": ["At Mg, Zr1 and Zr2, a coarser mesh of k-points may change the gradient by up to a quarter, or by 0.04 × 10²¹ V/m² where it is small."]}, "run_times": {"this_property": ["r²SCAN single point with electric field gradients, 2 runs (4 atoms): 24 s (5,184 k-points) and 94 s (13,824 k-points) on 16 vCPUs (Intel Xeon)."]}}